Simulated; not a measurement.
{"material": "amorphous SiO₂/largely crystalline HfO₂ with an oxide layer of 75% Ge and 25% Sr", "family": "dipole layers between amorphous silica and largely crystalline hafnia", "design": {"dopant": "Ge", "codopant": "Sr", "share": 25}, "added_cations_1e14_per_cm2": {"Ge": 5.44, "Sr": 1.81}, "method": "Learned potentials made this structure. NEP89 quenched the two films, and PET-MAD relaxed them, and then, with every mass set to 25 u, melted the middle of the stack at 5000 K, held it at 3200 K for 4.5 ps, cooled it to 1400 K in 9 ps and then to 100 K, and relaxed it. r²SCAN at 500 eV (PAW, Γ point, dipole correction) then relaxed it for up to 12 steps, towards 0.12 eV/Å. Atoms tagged 0 stayed where the potentials put them, and those tagged 2 moved as one body. The undoped stacks' and crystalline oxides' values were calculated beforehand in the DFT code, with the same PAW files. A threshold shift is the vacuum step of a blank, which is the same stack with a layer of HfO₂, less this stack's.", "check_against_measurements": "This method missed its check: for six elements, differences between mean shifts were 0.32 V off, where 0.25 was allowed and predicting no change gives 0.44. That supports a large change's direction, and not its size. The other quantities are unchecked. No measured shift was compared for Ge. Measured with Sr alone, in other stacks: the most negative of five caps of unknown dose (Kirsch et al., Applied Physics Letters, 2008), whose shifts were 0.25 to 0.6 V in size (Sivasubramani et al., VLSI Symposium 2007).", "limits": "There is no silicon channel, gate metal or fixed charge, and the layer was put at the interface by hand. The potentials have no explicit long-range electrostatics. PET-MAD's energies favour large dipoles more than r²SCAN's do, so it probably exaggerates differences between layers. The slab's free faces can set its gap. The melt's height is fixed by an assumed volume for each oxide, which the added thickness mostly repeats.", "note": "This is one small glass. Its step scatters from glass to glass by 0.6 to 1.2 V, depending on the layer, so only the mean of many is a prediction. A state's shares are as the DFT code divides it among the atoms, and another division would give other shares.", "zero_of_the_shifts": "The blank only adds HfO₂ to HfO₂, which should shift nothing, yet its vacuum step lies 0.26 ± 0.05 V from that of the stack with no layer, for an unknown cause. So the zero of these shifts is unsure by about that much, and those from the blank were mostly more negative than the measured ones.", "threshold_shift_of_all_cells_V": {"mean": -0.5, "standard_error": 0.07, "cells": 128, "mean_from_the_stack_with_no_layer": -0.235}, "r2SCAN": {"vacuum_step_hafnia_less_silica_eV": -0.714, "slab_gap_eV": 3.804, "highest_filled_state_shares": {"O": 0.94, "Si": 0.0, "Hf": 0.05, "Ge": 0.01, "Sr": 0.0}, "lowest_empty_state_shares": {"O": 0.58, "Si": 0.02, "Hf": 0.21, "Ge": 0.15, "Sr": 0.03}, "threshold_shift_V": -0.431, "largest_force_left_eV_per_angstrom": 0.09, "dopants": {"Ge": {"effective_coordination_number": 4.07, "oxygen_bond_angstrom": 1.76, "share_of_its_oxygens_on_Si": 0.3, "share_of_its_oxygens_on_Hf": 0.65}, "Sr": {"effective_coordination_number": 5.24, "oxygen_bond_angstrom": 2.581, "share_of_its_oxygens_on_Si": 0.17, "share_of_its_oxygens_on_Hf": 0.92}}, "Si_O_Si_bridges": 42, "oxygens_on_one_Si": 12, "O_O_bonds": 0}, "structure_from_the_learned_potentials": {"cell_angstrom": [10.5, 10.5, 29.0], "elements": "O O O O O O O O O Si O O Si Si O Si Si Si O O O O O O O Si O O O O O Si O O O O O O O O O O Si Si Si O Si O O O Si O O O Si Si O O Si Si Si O Si O Si Si O O Si O Si Si O Hf O O Hf Hf Hf O O Hf Hf O O O O Hf O O O O Hf Hf Hf Hf Hf O O O O Hf Hf O O O Hf O Hf O O O Hf Hf O O Hf O O Hf O Hf O O O Hf Hf O O O O O O Hf O O O O O O O O O O Ge O O O Ge Sr O O Sr O O O O Ge Ge Ge O O O Ge O O", "tags": "0110111011010100010100100010011100100001110011011111110100010000010011112111221212211112112211111122211222221222112122222212122111112212221211111111111111111111111111", "positions_angstrom": [[2.528, 2.356, 7.72], [2.841, 8.158, 10.886], [9.046, 0.469, 10.467], [9.384, 2.866, 5.447], [0.085, 2.885, 13.71], [0.231, 4.822, 12.119], [0.028, 8.276, 20.24], [5.701, 1.542, 8.105], [4.232, 2.209, 10.32], [1.615, 7.961, 9.862], [9.777, 0.232, 5.717], [0.694, 6.807, 10.524], [1.121, 2.605, 8.494], [8.198, 0.515, 16.459], [4.651, 5.591, 5.177], [5.046, 5.304, 8.331], [5.757, 1.38, 6.492], [9.742, 9.715, 9.734], [10.267, 6.33, 7.533], [8.876, 3.328, 18.031], [6.161, 8.542, 7.835], [0.676, 4.146, 8.337], [5.941, 7.96, 14.743], [8.3, 8.687, 6.165], [2.06, 7.514, 8.318], [2.782, 2.344, 6.101], [2.959, 0.251, 11.338], [6.246, 7.569, 5.392], [6.214, 5.723, 7.3], [9.033, 8.464, 10.417], [0.83, 9.397, 9.873], [10.009, 5.88, 11.086], [2.756, 3.814, 5.413], [6.211, 10.37, 6.018], [7.026, 2.19, 10.326], [10.495, 1.789, 7.652], [9.468, 9.701, 8.171], [2.093, 6.323, 6.008], [4.251, 1.66, 5.879], [4.8, 9.353, 9.835], [9.71, 2.739, 11.171], [7.734, 8.74, 12.769], [6.706, 8.83, 6.338], [8.045, 3.649, 6.033], [3.849, 9.4, 11.157], [4.813, 9.285, 12.441], [3.29, 5.213, 5.996], [1.471, 2.407, 17.768], [8.83, 1.732, 15.525], [4.784, 6.672, 9.171], [2.756, 1.772, 10.86], [5.583, 4.046, 9.181], [6.673, 7.662, 10.508], [8.77, 6.504, 11.931], [1.117, 7.121, 7.047], [8.381, 1.772, 11.15], [1.428, 1.684, 5.452], [7.371, 4.934, 5.205], [9.78, 4.975, 8.299], [0.43, 3.175, 12.169], [6.162, 5.963, 5.694], [6.855, 2.518, 6.057], [9.676, 9.382, 6.6], [8.59, 4.231, 7.473], [10.389, 1.69, 6.021], [5.641, 8.057, 9.301], [3.717, 4.89, 7.526], [0.492, 8.458, 6.355], [7.973, 7.857, 11.443], [9.28, 5.209, 9.803], [5.635, 2.451, 9.473], [2.272, 6.649, 14.545], [3.54, 9.159, 23.823], [3.809, 4.455, 18.425], [3.83, 4.741, 16.451], [8.116, 9.834, 15.353], [1.79, 2.758, 23.393], [1.791, 8.007, 23.39], [10.126, 4.782, 14.573], [7.042, 6.718, 23.759], [3.137, 8.049, 19.245], [3.54, 5.343, 22.292], [5.291, 8.006, 23.391], [8.224, 4.163, 14.343], [1.852, 10.287, 18.441], [9.801, 5.372, 16.493], [7.182, 5.755, 20.102], [0.044, 0.094, 22.292], [7.076, 8.164, 20.34], [2.046, 7.044, 16.088], [0.038, 3.909, 23.816], [5.289, 9.474, 22.003], [1.72, 1.629, 19.625], [5.268, 1.794, 19.529], [5.422, 6.887, 19.748], [10.44, 9.5, 18.52], [4.939, 1.376, 16.134], [3.638, 5.7, 20.172], [0.041, 6.719, 23.759], [3.542, 1.469, 23.765], [1.791, 4.223, 22.001], [8.785, 2.008, 19.569], [8.869, 7.024, 19.82], [8.793, 9.478, 21.999], [1.793, 1.496, 21.811], [8.794, 6.748, 21.805], [8.79, 2.756, 23.385], [0.042, 9.161, 23.817], [0.266, 4.028, 17.944], [7.038, 3.907, 23.812], [5.287, 1.494, 21.805], [7.042, 1.468, 23.756], [0.042, 7.449, 16.125], [1.574, 6.784, 19.681], [5.29, 6.746, 21.807], [0.186, 7.36, 18.118], [5.289, 2.757, 23.386], [8.79, 4.226, 21.998], [8.796, 1.498, 21.803], [0.04, 5.342, 22.291], [1.793, 6.745, 21.807], [7.041, 0.091, 22.29], [0.141, 2.945, 19.82], [3.541, 3.91, 23.818], [5.136, 2.875, 17.731], [7.04, 5.343, 22.29], [3.541, 0.092, 22.296], [10.358, 5.599, 20.092], [6.72, 0.668, 17.056], [9.149, 0.59, 17.825], [3.489, 2.841, 19.741], [10.43, 0.439, 20.063], [1.794, 9.471, 21.999], [8.792, 8.009, 23.387], [7.01, 0.346, 19.921], [3.54, 6.718, 23.762], [0.041, 1.468, 23.762], [5.288, 4.224, 21.996], [8.416, 8.599, 18.299], [7.041, 9.159, 23.816], [3.264, 2.279, 15.219], [4.319, 10.238, 15.117], [5.369, 8.749, 18.575], [0.18, 9.398, 16.422], [7.814, 2.466, 14.236], [6.227, 2.412, 14.944], [7.922, 1.618, 12.712], [0.631, 6.579, 14.173], [6.975, 9.344, 19.036], [7.0, 4.392, 16.923], [3.175, 7.792, 13.856], [6.948, 2.792, 19.824], [0.988, 1.209, 15.664], [5.38, 5.689, 18.214], [2.005, 2.712, 11.996], [8.717, 7.2, 15.09], [1.875, 5.2, 18.407], [4.554, 8.849, 14.116], [3.57, 9.676, 18.781], [7.632, 8.39, 14.498], [2.784, 5.159, 14.056], [3.656, 0.251, 20.219], [1.073, 3.896, 15.801], [2.812, 3.953, 15.349], [4.312, 0.525, 17.901], [1.476, 1.855, 9.85]]}, "structure_after_r2SCAN": {"cell_angstrom": [10.5, 10.5, 29.0], "elements": "O O O O O O O O O Si O O Si Si O Si Si Si O O O O O O O Si O O O O O Si O O O O O O O O O O Si Si Si O Si O O O Si O O O Si Si O O Si Si Si O Si O Si Si O O Si O Si Si O Hf O O Hf Hf Hf O O Hf Hf O O O O Hf O O O O Hf Hf Hf Hf Hf O O O O Hf Hf O O O Hf O Hf O O O Hf Hf O O Hf O O Hf O Hf O O O Hf Hf O O O O O O Hf O O O O O O O O O O Ge O O O Ge Sr O O Sr O O O O Ge Ge Ge O O O Ge O O", "tags": "0110111011010100010100100010011100100001110011011111110100010000010011112111221212211112112211111122211222221222112122222212122111112212221211111111111111111111111111", "positions_angstrom": [[2.528, 2.356, 7.72], [2.841, 8.13, 10.871], [8.98, 0.389, 10.458], [9.384, 2.866, 5.447], [-0.036, 2.795, 13.672], [0.204, 4.737, 12.077], [-0.143, 8.164, 20.193], [5.701, 1.542, 8.105], [4.21, 2.205, 10.314], [1.606, 7.924, 9.868], [9.777, 0.232, 5.717], [0.715, 6.744, 10.529], [1.121, 2.605, 8.494], [8.048, 0.371, 16.435], [4.651, 5.591, 5.177], [5.046, 5.304, 8.331], [5.757, 1.38, 6.492], [9.717, 9.659, 9.739], [10.267, 6.33, 7.533], [8.761, 3.164, 17.962], [6.161, 8.542, 7.835], [0.676, 4.146, 8.337], [5.845, 7.757, 14.664], [8.3, 8.687, 6.165], [2.06, 7.514, 8.318], [2.782, 2.344, 6.101], [2.962, 0.222, 11.322], [6.246, 7.569, 5.392], [6.214, 5.723, 7.3], [9.03, 8.385, 10.398], [0.804, 9.349, 9.896], [10.01, 5.832, 11.083], [2.756, 3.814, 5.413], [6.211, 10.37, 6.018], [7.002, 2.166, 10.307], [10.495, 1.789, 7.652], [9.468, 9.701, 8.171], [2.093, 6.323, 6.008], [4.251, 1.66, 5.879], [4.827, 9.333, 9.861], [9.674, 2.664, 11.126], [7.682, 8.655, 12.747], [6.706, 8.83, 6.338], [8.045, 3.649, 6.033], [3.846, 9.366, 11.162], [4.756, 9.21, 12.471], [3.29, 5.213, 5.996], [1.38, 2.318, 17.737], [8.707, 1.556, 15.483], [4.761, 6.672, 9.153], [2.74, 1.745, 10.86], [5.573, 4.042, 9.178], [6.682, 7.588, 10.468], [8.769, 6.446, 11.93], [1.117, 7.121, 7.047], [8.341, 1.709, 11.131], [1.428, 1.684, 5.452], [7.371, 4.934, 5.205], [9.78, 4.975, 8.299], [0.373, 3.097, 12.155], [6.162, 5.963, 5.694], [6.855, 2.518, 6.057], [9.676, 9.382, 6.6], [8.59, 4.231, 7.473], [10.389, 1.69, 6.021], [5.644, 8.039, 9.297], [3.717, 4.89, 7.526], [0.492, 8.458, 6.355], [7.963, 7.785, 11.427], [9.265, 5.197, 9.791], [5.614, 2.446, 9.473], [2.16, 6.502, 14.493], [3.385, 9.066, 23.765], [3.654, 4.332, 18.366], [3.66, 4.594, 16.393], [7.91, 9.685, 15.343], [1.636, 2.666, 23.335], [1.637, 7.915, 23.332], [9.985, 4.682, 14.57], [6.888, 6.625, 23.701], [2.975, 7.942, 19.185], [3.385, 5.251, 22.234], [5.136, 7.914, 23.333], [8.093, 4.023, 14.347], [1.695, 10.18, 18.39], [9.675, 5.275, 16.488], [7.027, 5.647, 20.014], [-0.11, 0.001, 22.234], [6.913, 8.057, 20.29], [1.942, 6.93, 16.029], [-0.116, 3.816, 23.758], [5.135, 9.381, 21.945], [1.594, 1.522, 19.58], [5.135, 1.678, 19.48], [5.247, 6.788, 19.685], [10.289, 9.388, 18.485], [4.803, 1.248, 16.093], [3.488, 5.596, 20.116], [-0.113, 6.627, 23.701], [3.388, 1.376, 23.707], [1.637, 4.13, 21.943], [8.652, 1.888, 19.523], [8.699, 6.91, 19.762], [8.639, 9.385, 21.941], [1.639, 1.403, 21.753], [8.64, 6.656, 21.747], [8.636, 2.664, 23.328], [-0.113, 9.068, 23.759], [0.136, 3.918, 17.931], [6.884, 3.814, 23.754], [5.133, 1.402, 21.747], [6.888, 1.375, 23.698], [-0.056, 7.34, 16.089], [1.43, 6.675, 19.634], [5.136, 6.653, 21.749], [0.078, 7.277, 18.069], [5.135, 2.664, 23.328], [8.636, 4.133, 21.94], [8.642, 1.405, 21.745], [-0.114, 5.25, 22.233], [1.639, 6.652, 21.749], [6.887, -0.002, 22.232], [0.014, 2.836, 19.78], [3.386, 3.817, 23.76], [4.997, 2.752, 17.665], [6.886, 5.25, 22.232], [3.386, -0.001, 22.238], [10.198, 5.49, 20.016], [6.579, 0.539, 17.061], [9.011, 0.459, 17.786], [3.364, 2.728, 19.704], [10.282, 0.333, 20.016], [1.639, 9.379, 21.941], [8.638, 7.917, 23.329], [6.868, 0.224, 19.877], [3.386, 6.625, 23.704], [-0.113, 1.375, 23.704], [5.134, 4.131, 21.938], [8.257, 8.481, 18.239], [6.887, 9.066, 23.758], [3.122, 2.122, 15.16], [4.214, 10.048, 15.143], [5.206, 8.651, 18.528], [0.025, 9.288, 16.363], [7.707, 2.324, 14.214], [6.106, 2.202, 14.869], [7.877, 1.517, 12.675], [0.519, 6.456, 14.128], [6.818, 9.231, 18.979], [6.884, 4.275, 16.949], [3.078, 7.638, 13.798], [6.809, 2.675, 19.75], [0.85, 1.058, 15.668], [5.21, 5.585, 18.154], [1.957, 2.647, 12.001], [8.623, 7.054, 15.027], [1.736, 5.099, 18.359], [4.454, 8.684, 14.117], [3.411, 9.567, 18.716], [7.527, 8.24, 14.46], [2.637, 5.004, 14.001], [3.508, 0.129, 20.162], [0.924, 3.775, 15.766], [2.654, 3.794, 15.292], [4.145, 0.42, 17.844], [1.475, 1.826, 9.831]]}, "run_times": ["melt and quench of 2 cells with the learned potential PET-MAD, 64 runs (166 atoms): 2,012 to 7,295 s each on 4 vCPUs (AMD EPYC, Intel Xeon).", "r²SCAN relaxation, 128 runs (166 atoms): 103 to 1,021 s each on 16 vCPUs (AMD EPYC, Intel Xeon).", "HSE06 single point, 4 runs (166 atoms): 735 to 802 s each on 16 vCPUs (AMD EPYC, Intel Xeon)."]}